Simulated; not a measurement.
{"molecule": "SiF2Cl", "what": "The cross section and rate for the ionisation of chlorodifluorosilyl radical by electrons, with its polarisability, in the gas", "formula": "ClF2Si", "about": "Each species is calculated as one molecule in vacuum, in its lowest form found. Molecules are chosen to fill series, and some have never been made.", "series": ["The ions of MF2Cl, in the gas", "The ions of SiClX2, in the gas", "The ions of SiF2X, in the gas", "The ions of SiFₙCl, in the gas", "The ions of SiF₃₋ₙClₙ, in the gas", "The ions of SiF2Clₙ, in the gas"], "method": {"structure": "The lowest form found of the neutral, a doublet, from starts that the learned potential OrbMol-v2 proposed. It was relaxed in ωB97X-D3(BJ), in PySCF.", "cross_section": "The binary-encounter-Bethe (BEB) model of Kim and Rudd (Phys. Rev. A 50, 3954), a formula with no fitted constant, on the binding and kinetic energies of Hartree–Fock orbitals from PySCF 2.15.1. Those are in def2-TZVP. The level with the largest share (94%) of the orbital that ωB97X-D3(BJ)'s ion lacks is moved to ωB97M-V's vertical ionisation energy, as is any that lies above that, and the others keep Hartree–Fock's energies, which are often too deep. The rates depend strongly on those levels, so they're rougher than the peak. It's the total over all the ions that a collision gives, but leaves out excitation followed by autoionisation. Orbitals of like energies are listed together. Atoms beyond Ne have that basis uncontracted, and SBKJC core potentials, after Huo and Kim (Chem. Phys. Lett. 319, 576). Ionisation from those cores is left out.", "on_G₀W₀'s_levels": "The same sum, on ωB97X-D3(BJ)'s orbitals in that basis, with their binding energies from PySCF's G₀W₀ (density-fitted, by analytic continuation), and with no level moved. Each estimates a band of the photoelectron spectrum, without spin–orbit coupling, though beyond about 20 eV a real band often breaks up into satellites. Levels that DFT puts deeper than 40 eV only keep DFT's energies, and are marked so. A level's make-up is Löwdin's, in the free atoms' orbitals. Each spin has levels of its own, which only roughly stand for the ion's multiplets.", "dipole_and_polarisability": "ωB97M-V without its VV10 term, in PySCF, with all electrons in x2c-TZVPPall and diffuse functions. The polarisability is the electronic part alone, from the dipole in small static fields."}, "checks_against_measurements": ["On 13 measured peak cross sections of main-group molecules (etchants, CO2 and halides of Si, Ga, Ge and Sn), BEB on Hartree–Fock's levels is off by a mean of 1.54 Å² (20.6%), and it misses the limits that were set beforehand (20% in values, 50% in their differences, and 85% of those with the right sign). Its mean signed error is -9.8%, and its largest is 3.71 Å². Its differences between related molecules are 38% off, and 10 of the 11 that are clearly not zero have the right sign. On those 13, BEB on G₀W₀'s levels is off by 22.7%, and misses the limits too. On 7 more (alcohols, oxides of nitrogen and C2H2), which are too few to judge, the two are off by 12.5% and 20.6%, or 16.1% and 19.5% with a rough value for SiMe4.", "The rates, and the cross sections away from the peak, aren't checked.", "On 240 measured photoelectron bands up to 20 eV, of 50 small closed-shell molecules with no metal (matched in order), G₀W₀ is off by a mean of 0.24 eV (1.6%) and at most 1.0 eV, which passes the limit of 3% that was set beforehand. On 58 measured first bands of closed shells, many with heavy atoms, G₀W₀ is off by a mean of 0.15 eV (1.3%) and at most 0.5 eV, which passes the limit of 3% that was set beforehand. Radicals' aren't checked.", "On 16 measured polarisabilities (of hydrides, halides, three metallocenes and OsO4), ωB97M-V is off by a mean of 0.31 Å³ (3.6%), which passes the limit of 6% that was set beforehand, as do its trends. It had no case like this one, so this counts as unchecked."], "vertical_ionisation_energy_eV": {"ωB97M-V": 9.87, "PBE0-D3(BJ)": 10.11, "r²SCAN-D4": 10.07, "B2GP-PLYP-D3(BJ)": 10.02, "CCSD(T)": 10.0}, "Hartree–Fock_orbitals_[binding_eV,kinetic_eV,electrons]": [[11.1, 26.8, 1, "moved to the ionisation energy"], [13.6, 24.6, 3], [13.9, 24.9, 1], [15.8, 32.6, 1], [16.6, 35.1, 1], [18.3, 84.9, 3], [18.9, 79.8, 2], [19.5, 73.7, 3], [20.0, 78.8, 1], [20.4, 80.0, 1], [21.7, 68.3, 1], [22.3, 65.0, 1], [30.7, 14.6, 2], [44.1, 102.5, 4], [716.2, 1013.4, 4]], "BEB_cross_section_Å²": {"10 eV": 0.00917, "12 eV": 0.164, "15 eV": 0.562, "20 eV": 1.71, "30 eV": 4.0, "50 eV": 6.19, "70 eV": 6.89, "100 eV": 7.0, "200 eV": 5.91, "500 eV": 3.67, "1000 eV": 2.28}, "its_peak": {"eV": 89, "Å²": 7.03}, "BEB_rate_coefficient_for_Maxwellian_electrons_m³_per_s": {"kT = 2 eV": {"value": 9.7e-17, "with_the_methods'_highest_and_lowest_ionisation_energies": [8.7e-17, 9.7e-17]}, "kT = 3 eV": {"value": 8.7e-16, "with_the_methods'_highest_and_lowest_ionisation_energies": [8.2e-16, 8.7e-16]}, "kT = 5 eV": {"value": 6.5e-15, "with_the_methods'_highest_and_lowest_ionisation_energies": [6.3e-15, 6.5e-15]}, "kT = 10 eV": {"value": 3.9e-14, "with_the_methods'_highest_and_lowest_ionisation_energies": [3.9e-14, 3.9e-14]}}, "on_G₀W₀'s_levels": {"G₀W₀_levels_[binding_eV,kinetic_eV,electrons,make-up]": [[10.3, 30.3, 1, "33% Si 3s, 30% Si 3p"], [13.0, 27.1, 3, "91% Cl 3p"], [13.3, 27.0, 1, "88% Cl 3p"], [15.1, 44.1, 1, "58% Cl 3p, 32% F 2p"], [15.5, 48.3, 1, "50% Cl 3p, 39% F 2p"], [16.2, 85.3, 3, "97% F 2p"], [16.5, 82.9, 1, "97% F 2p"], [17.0, 73.6, 1, "87% F 2p"], [17.4, 66.8, 3, "77% F 2p"], [18.2, 80.4, 2, "90% F 2p"], [19.9, 63.0, 2, "68% F 2p"], [26.3, 14.9, 2, "82% Cl 3s"], [37.9, 103.7, 3, "87% F 2s"], [38.4, 99.8, 1, "84% F 2s"], [674.4, 1012.9, 4, "100% F 1s", "DFT's"]], "BEB_cross_section_Å²": {"12 eV": 0.112, "15 eV": 0.588, "20 eV": 2.03, "30 eV": 4.6, "50 eV": 6.99, "70 eV": 7.74, "100 eV": 7.82, "200 eV": 6.58, "500 eV": 4.06, "1000 eV": 2.51}, "its_peak": {"eV": 88, "Å²": 7.86}, "BEB_rate_coefficient_for_Maxwellian_electrons_m³_per_s": {"kT = 2 eV": 9.2e-17, "kT = 3 eV": 9.2e-16, "kT = 5 eV": 7.3e-15, "kT = 10 eV": 4.5e-14}, "agreement": "Its first level, at 10.27 eV, is 4% above ωB97M-V's vertical ionisation energy. Its peak is 12% above that on Hartree–Fock's levels, and its rate at kT = 3 eV is 6% above theirs."}, "in_ωB97M-V": {"dipole_moment_D": 1.08, "mean_polarisability_Å³": 6.06}, "atoms_in_ωB97X-D3(BJ)_Å": "Si 0.000 0.000 0.000; F -1.114 -0.247 -1.107; F -0.688 0.817 1.178; Cl 1.484 1.136 -0.806", "run_times": ["ωB97X-D3(BJ) relaxations of a neutral species, with its vibrations, and its single points in four functionals and with spin–orbit coupling, and its ions at that structure, its Hartree–Fock orbitals and its dipole in small fields, in PySCF (4 atoms): 135 s on 4 vCPUs (AMD EPYC).", "ωB97X-D3(BJ) single points of a neutral and its cation, with the neutral's Hartree–Fock orbitals and G0W0 levels, in PySCF (4 atoms): 37 s on 4 vCPUs (AMD EPYC)."]}